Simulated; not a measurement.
{"formula": "BaLaPd4In2", "space_group": "P-6m2", "property": "orbital make-up of the electronic states", "method": {"name": "r²SCAN, with Löwdin's projections of the states", "program": "our DFT code", "known_error": "In our tests on 61 crystals, our DFT code and VASP agreed within 0.05 eV on a centre and 1 point on a share nine times in ten, but another choice of orbitals often changes a share by 10 to 60% of itself, and typically moves a centre by 0.1 eV, or by 0.3 for an early metal's d and 0.7 for a metal's p."}, "notes": ["Our DFT code projects the states on free atoms' orbitals, made orthogonal by Löwdin's method, and our own script averages over energy, so counts and shares are approximate.", "A shell's centre is the mean energy of the middle 80% of its filled states, over all its element's atoms, and its marks are the means around their 10% and 90% points. Its count includes its share of the bonds, so a formally empty shell has one too.", "Energies are from the Fermi level, and states are counted down to −12 eV, or −17 for Ba 5p, La 5d, In 5s and In 5p. A shell may have gaps between its marks, so its centre is a mean and needn't be a level. Weight in a distant band can pull a mark far out, and the centre too.", "Densities of states are of both spins, and are converged to about 5%, except beside narrow peaks and in dips. Those at the Fermi level are averaged over about 0.1 eV, so beside a steep edge they take in its tail.", "The rest of the states lies in shells that aren't named, such as most elements' outer s, or in no orbital, as between the atoms. Most metals' empty p shells aren't projected on, so their neighbours' counts and shares take in part of that weight.", "The empty d shell of Ba is projected on for the shares, and not for the counts.", "The d shells of Ba and La are wide enough to take in part of the neighbours' states, so their weight in the filled states and at the Fermi level can be too high.", "The f shell of La is empty in the free atom, so its count is mixed in from other states, and its weight in the filled states and at the Fermi level depends much on the projection.", "These states are calculated without spin–orbit coupling, which would split Ba 5p and In 5p."], "structure": {"cell": {"a": 4.656, "c": 10.208}, "sites": [["Ba", "1a", 0, 0, 0], ["La", "1d", "1/3", "2/3", 0.5], ["Pd", "2g", 0, 0, 0.3342], ["Pd", "2h", "1/3", "2/3", 0.2136], ["In", "2i", "2/3", "1/3", 0.2653]], "relaxed_in": "r²SCAN", "starting_structure": "a calculated one from the Open Quantum Materials Database"}, "values": {"filled_shells": {"Ba 5p": {"electrons_per_atom": 6.0, "centre_eV": -13.77, "lower_mark_eV": -13.9, "upper_mark_eV": -13.6}, "La 5d": {"electrons_per_atom": 2.0, "centre_eV": -2.54, "lower_mark_eV": -5.5, "upper_mark_eV": -0.3}, "La 4f": {"electrons_per_atom": 0.2, "centre_eV": -2.46, "lower_mark_eV": -4.0, "upper_mark_eV": -0.4}, "Pd 4d": {"electrons_per_atom": 9.4, "centre_eV": -2.98, "lower_mark_eV": -4.1, "upper_mark_eV": -2.0}, "In 5s": {"electrons_per_atom": 1.3, "centre_eV": -5.89, "lower_mark_eV": -7.1, "upper_mark_eV": -1.6}, "In 5p": {"electrons_per_atom": 2.1, "centre_eV": -2.54, "lower_mark_eV": -4.5, "upper_mark_eV": -0.3}}, "states_at_the_fermi_level_per_eV_per_atom": 0.44, "mean_states_per_eV_per_atom_in_ranges_from_the_fermi_level": {"−1.5 to 0 eV": 0.43, "−0.3 to 0 eV": 0.47, "0 to 0.3 eV": 0.46, "0 to 1.5 eV": 0.64}, "shares_at_the_fermi_level_percent": {"In 5p": 31, "Pd 4d": 19, "La 5d": 18, "Ba 5d": 12, "In 5s": 3, "La 4f": 2, "the rest": 16}, "states_at_the_fermi_level_per_eV_per_atom_of_its_element": {"Ba 5d": 0.43, "La 5d": 0.63, "La 4f": 0.056, "Pd 4d": 0.17, "In 5s": 0.048, "In 5p": 0.55}}, "ground_state": {"method": "r²SCAN", "program": "our DFT code", "energy_above_hull_meV_per_atom": 14, "magnetic_order": "none"}, "notes_on_the_results": {"notes": ["Within 1.5 eV of the Fermi level the density of states, per eV and atom and averaged over about 0.1 eV, is highest (0.89) at +1.05 eV. Within 1.5 eV of the Fermi level it is lowest (0.31) at −1.00 eV."]}, "run_times": {"this_property": ["Our DFT code, r²SCAN single point with density of states, 2 runs (8 atoms, 324 k-points, 1,792-point k-mesh for the density of states): 75 to 90 s each on 4 vCPUs (AMD EPYC).", "Of these, the runs added for the analysis of the shells (methods run: r²SCAN) used 6.0 vCPU-minutes.", "Of these, the runs added for the analysis of the Fermi level (methods run: r²SCAN) used 5.0 vCPU-minutes.", "A calculation may also rest on runs that weren't added for it."]}}